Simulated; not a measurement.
{"formula": "Sr3CoIrO6", "space_group": "R-3c", "property": "relaxed structure and formation energy", "method": {"name": "r²SCAN", "program": "Our DFT code, and our DFT code for spin–orbit coupling, in r²SCAN's locally collinear form", "known_error": "On oxides and halides in our tests, it missed measured formation enthalpies by 0.07 eV per atom and volumes by 1% on average. Its competing phases and elements may have used any of our builds. Put on one zero, their energies agreed within 0.13 meV per atom in nine of ten, but about one magnetic run in fifty ended in another state."}, "notes": ["A learned potential took the relaxation's first steps, and DFT finished it. No distortion of lower symmetry was looked for, except any that an order of spins or orbitals brings, so the crystal may be unstable against one.", "The values with spin–orbit coupling rest on a further run, with no atom moved and the spins started along c. All the others leave it out. In our tests on six compounds, our DFT code and VASP differed by 0.01 eV per atom on average in the coupling's effect on the formation energy.", "The hull is built from a list of measured and predicted phases of these elements, in the same method. Most of those were relaxed by a learned potential and then loosely by DFT, which in a few left the potential's cell as it was.", "In our tests the cohesive energies of 22 transition metals missed by 0.4 eV per atom on average, and a compound carries its elements' errors in proportion.", "Our list of phases has no other structure of this formula, so none was compared.", "The magnetic orders were compared without spin–orbit coupling, which is strong on Ir, and can change which is lowest.", "r²SCAN can choose the wrong magnetic order, or give one to a crystal that really has none."], "caution": "Some of these results are doubtful; see the notes after them.", "values": {"formation_energy_eV_per_atom": -2.195, "energy_above_hull_meV_per_atom": 8, "cohesive_energy_eV_per_atom": 5.31, "band_gap_eV": 0.32, "gap_is_direct": false, "least_direct_gap_eV": 0.33, "density_g_per_cm3": 6.87, "volume_Å3_per_atom": 13.41, "magnetic_order": "ferromagnetic", "kind_of_order_is_decided_in_this_method": false, "net_moment_μB_per_formula_unit": 4.0, "formation_energy_with_spin_orbit_eV_per_atom": -2.206, "band_gap_with_spin_orbit_eV": 0.39, "dimensions_of_bonding": 3, "is_polar": false, "nearest_neighbours_Å": {"Ir–O": 2.02, "Co–O": 2.16, "Sr–O": 2.46}, "neighbours": {"Sr": "8 O at 2.46 to 2.71 Å", "Co": "6 O at 2.16 Å [CoO₆ trigonal prism]", "Ir": "6 O at 2.02 Å [IrO₆ octahedron, angles 84 to 96°]", "O": "1 Ir at 2.02 Å, 1 Co at 2.16 Å (Ir–O–Co 83°) and 4 Sr at 2.46 to 2.71 Å"}, "shortest_distances_of_other_pairs_Å": {"Co–Ir": 2.76, "Sr–Ir": 3.2, "Sr–Co": 3.52, "Sr–Sr": 3.57}, "lowest_mixture_of_other_formulas": [{"formula": "Sr4IrO6", "space_group": "R-3c", "share_of_atoms": 0.528, "formation_energy_eV_per_atom": -2.502, "structure_is_from": "the Materials Project"}, {"formula": "SrCo2O4", "space_group": "Pmmn", "share_of_atoms": 0.318, "formation_energy_eV_per_atom": -1.894, "structure_is_by_analogy": true}, {"formula": "Sr7Ir4O15", "space_group": "P2_1", "share_of_atoms": 0.131, "formation_energy_eV_per_atom": -2.135, "structure_is_by_analogy": true}, {"formula": "Ir", "share_of_atoms": 0.023}], "energy_above_that_mixture_meV_per_atom": 8}, "structure": {"cell": {"a": 9.621, "c": 11.043}, "sites": [["Sr", "18e", 0.3659, 0, 0.25], ["Co", "6a", 0, 0, 0.25], ["Ir", "6b", 0, 0, 0], ["O", "36f", 0.0202, 0.1722, 0.3842]], "relaxed_in": "r²SCAN", "before_relaxation": {"source": "a calculated one from the Materials Cloud three-dimensional crystals database, as copied in the data set Massive Atomic Diversity", "space_group": "R-3c", "cell": {"a": 9.52, "c": 10.978}, "sites": [["Sr", "18e", 0.3663, 0, 0.25], ["Co", "6a", 0, 0, 0.25], ["Ir", "6b", 0, 0, 0], ["O", "36f", 0.021, 0.1724, 0.3826]]}}, "notes_on_the_results": {"notes": ["Another state ties with parallel spins, which are shown by convention.", "Through its 8 O, Sr shares faces with 4 Sr and 2 Ir, edges with 4 Sr and 3 Co, and corners with 4 Sr, 2 Co and 2 Ir. Through its 6 O, Co shares faces with 2 Ir, edges with 9 Sr, and corners with 6 Sr. Through its 6 O, Ir shares faces with 6 Sr and 2 Co, and corners with 6 Sr.", "The formation energy is relative to fcc Sr (ferromagnetic in r²SCAN, unlike the real metal; the moments lower that metal by about 8 meV per Sr atom), ferromagnetic fcc Co (lower in r²SCAN than its usual form), fcc Ir and O₂ molecules.", "The magnetic order is undecided, since the lowest states are too close to rank with confidence.", "A distortion to a lower symmetry strains the crystal by up to 0.7% and shifts atoms by up to 0.08 Å, which is averaged out in the structure that is given. Before that averaging, Co has 6 O (2 at 2.09, 2 at 2.13 and 2 at 2.26 Å).", "The band gap is indirect, from a point near k = (0, 0.85, 0.22) to a point near k = (0.08, 0.13, 0.96). At their nearest, the two edges' k-points lie 0.17 Å⁻¹ apart. Both edges of the gap belong to the minority spin. The least direct gap within one spin lies at the zone-boundary point k = (0.5, 0.5, 0). Here k is in the reciprocal axes of the conventional cell.", "Spin–orbit coupling changes the gap by at most a third, and on average narrows the direct gaps by under a third of the least one, so the bands are taken not to be inverted by it.", "Without a U, the gap in r²SCAN of a compound with moments on an open d shell can be several times too narrow.", "The two runs' gaps are 0.39 eV with the coupling and 0.35 eV without it. The gap with the coupling is given as it stands, so its difference from the ground state's own gap includes the change of PAW data. The spins' common axis was held where it started, and another may be lower in energy.", "With spin–orbit coupling, Ir's spin density can point many ways within each atom, and r²SCAN has no unique form for that. The run with it takes the locally collinear form, which follows the spin's direction at each point. The gap and Ir's spin can depend strongly on that choice, and on the code. The projected form, which is our DFT code's default and takes only the spin along one axis, tends to give narrower gaps, and the multicollinear form wider ones. None is known to be the most accurate. We haven't tested this form's energies or densities of states against another code."]}, "run_times": {"relaxation_and_ground_state": ["The learned potential PET-OMat, first guess at the structure, which DFT may not use (22 atoms): 10 s on 4 vCPUs (Intel Xeon).", "Our DFT code, r²SCAN single point, 2 runs (22 atoms, spin-polarised): 45 s (32 k-points) and 54 s (80 k-points, light settings) on 4 vCPUs (AMD EPYC).", "Our DFT code, r²SCAN single point, 9 runs (spin-polarised): from 18 s to 2.3 min (both of those: 22 atoms, 108 k-points, light settings) on 16 vCPUs (AMD EPYC), summing to 6.9 min.", "Our DFT code, r²SCAN relaxation (22 atoms, 128 k-points, spin-polarised, 6 steps): 2.2 min on 16 vCPUs (AMD EPYC).", "Our DFT code, r²SCAN single point (22 atoms, 108 k-points, light settings): 15 s on 4 vCPUs (AMD EPYC).", "Our DFT code, r²SCAN single point, 16 runs (spin-polarised): from 12 s to 89 s (both of those: 22 atoms, 80 k-points, light settings) on 16 vCPUs (AMD EPYC), summing to 9.8 min.", "Our DFT code, r²SCAN relaxation, 4 runs (spin-polarised): from 34 s (22 atoms, 75 k-points, 7 steps) to 1.8 min (44 atoms, 45 k-points, 8 steps) on 16 vCPUs (AMD EPYC), summing to 5.0 min.", "Our DFT code, r²SCAN single point with band energies, 2 runs (22 atoms, 128 k-points, spin-polarised): 25 s (bands at 35 k-points) and 41 s (bands at 114 k-points) on 16 vCPUs (AMD EPYC).", "Our DFT code, r²SCAN single point with band energies (22 atoms, 45 k-points, bands at 17 k-points, spin-polarised): 17 s on 16 vCPUs (Intel Xeon).", "Our DFT code, r²SCAN+SOC single point with band energies (22 atoms, 45 k-points, bands at 17 k-points, with a search for the band edges over many further k-points): 75 s on 16 vCPUs (Intel Xeon).", "Together these used 7.2 vCPU-hours."]}}